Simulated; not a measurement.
{"formula": "Co2FePdSe6", "space_group": "R3", "property": "plasma frequency and Fermi velocity", "method": {"name": "r²SCAN", "program": "The DFT code and BoltzTraP2 26.3.1", "known_error": "In our tests on 28 metals, its plasma frequencies missed the measured ones by 13% in the median and were mostly too high, most of all in the magnets Fe and FeSn, at 1.7 and 2.6 times the measured."}, "notes": ["BoltzTraP2 interpolated the bands from 1551 irreducible k-points. The sums over the Fermi surface are at 300 K, without spin–orbit coupling. The plasma frequency is Drude's, unscreened. All electrons are taken to have one mean free path λ, which isn't calculated. Correlations that make electrons heavier are left out.", "These are the figures of the magnetic order that is given, and can change much with that order.", "The remaining notes are on the crystal's structure and ground state.", "Without a U, r²SCAN can turn an insulating sulfide or selenide with moments into a metal, as r²SCAN did GaV₄S₈ in our tests, though most such metals had no gap in HSE06 either.", "r²SCAN can give a metal moments that are too large, or that the real one lacks, and can choose the wrong order."], "caution": "The crystal's structure or ground state is in some doubt; see the notes after the results.", "structure": {"cell": {"a": 6.252, "c": 15.881}, "sites": [["Co", "3a", 0, 0, 0], ["Co", "3a", 0, 0, 0.4999], ["Fe", "3a", 0, 0, 0.6906], ["Pd", "3a", 0, 0, 0.1932], ["Se", "9b", 0.0087, 0.3204, 0.0923], ["Se", "9b", 0.0174, 0.7033, 0.5965]], "relaxed_in": "r²SCAN", "starting_structure": "a calculated one from the Alexandria database"}, "values": {"plasma_frequency_eV": 2.78, "rms_fermi_velocity_1e5_m_per_s": 3.18, "resistivity_times_mean_free_path_1e-16_ohm_m2": 23.2, "lowest_plasma_frequency_eV": 2.61, "highest_plasma_frequency_eV": 3.09, "resistivity_times_mean_free_path_along_best_axis_1e-16_ohm_m2": 18.6, "resistivity_times_mean_free_path_along_worst_axis_1e-16_ohm_m2": 26.4, "spin_polarisation_of_current_percent": 69}, "ground_state": {"method": "r²SCAN", "program": "dft", "energy_above_hull_meV_per_atom": 115, "magnetic_order": "ferromagnetic", "kind_of_order_is_decided_in_this_method": false}, "notes_on_the_results": {"notes": ["The plasma frequency is 2.61 eV in the ab plane and 3.09 along c, with a root mean square of 2.78.", "The resistivity times λ is 26.4 × 10⁻¹⁶ Ω m² in the ab plane and 18.6 along c, with a harmonic mean of 23.2.", "The mean plasma frequency is 2.56 eV for the majority spin and 1.10 eV for the minority spin, which add in squares. In these sums the two spins have 0.27 and 0.26 states per eV and atom, with root-mean-square velocities of 4.08 and 1.80 × 10⁵ m/s. With one relaxation time, the current's spin polarisation is 69%, in favour of the majority spin.", "The remaining notes are on the crystal's structure and ground state.", "The search of magnetic orders also led to another form, with space group P1 and 18.22 Å³ per atom, which is 4 meV per atom lower.", "The magnetic order is undecided, since the lowest states are too close to rank with confidence."]}, "run_times": {"this_property": ["r²SCAN single point with band energies, 9 runs (10 atoms, 8×8×8 k-mesh, spin-polarised): from 31 s (bands at 74 k-points) to 2.5 min (bands at 517 k-points) on 16 vCPUs, summing to 15 min.", "BoltzTraP2, band interpolation and Boltzmann transport, 4 runs (10 atoms, 8 bands): from 4 s (74 irreducible k-points) to 12 s (1,551 irreducible k-points) on 4 vCPUs (AMD EPYC), summing to 26 s.", "Together these used 4.0 vCPU-hours."]}}